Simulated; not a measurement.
{"formula": "ScRu2Al2", "space_group": "P4/mbm", "property": "optical response and colour of a metal", "method": {"name": "r²SCAN", "program": "dft", "known_error": "In our tests on 21 metals, its reflectance near 633 nm missed the measured one by 4 percentage points in the median, but by 19 to 28 in copper, TiN and AuAl₂, and in an earlier test by 38 in VN."}, "notes": ["The spectrum is that of independent particles, without local fields or spin–orbit coupling. The free electrons' damping isn't calculated, but taken as 0.1 eV. The transitions between bands are smeared by 0.1 eV, and their lifetimes, which would smooth peaks and dips, are left out.", "A reflectance is a flat surface's at normal incidence, and the colour is that of its mirror reflection in daylight. They and ε are means over polarisations. The film is free-standing and has that mean ε, and the sunlight is AM1.5G. The sphere is far smaller than the wavelength, and a value for a range is a mean over photon energy. The dip is the lowest clear local minimum from 390 to 750 nm, and its place is only rough.", "The lowest plasmon is taken as the first energy at which ε₁ rises through zero with an ε₂ under 2, or under 5 if that zero is sharp. The strongest peak of energy loss can lie far higher. Over 8 eV ε₁ often grazes zero, so the plasmon can be many eV wide, and another zero could have counted. Its energy hasn't been tested against measurement."], "structure": {"cell": {"a": 7.061, "c": 3.068}, "sites": [["Sc", "2a", 0, 0, 0], ["Ru", "4g", 0.1545, 0.6545, 0], ["Al", "4h", 0.3598, 0.8598, 0.5]], "relaxed_in": "r²SCAN", "starting_structure": "a calculated one from the Alexandria database"}, "values": {"unscreened_plasma_energy_of_free_electrons_eV": 3.79, "polarisation_of_plasmon_and_onset": "none, as they are those of the mean ε", "lowest_plasmon_eV": 18.23, "interband_onset_eV": null, "reflectance_percent": {"450 nm": 47, "550 nm": 49, "633 nm": 51, "650 nm": 53}, "permittivity_at_633_nm": {"ε1": 0.19, "ε2": 17}, "dip_in_reflectance": {"wavelength_nm": 490, "reflectance_percent": 46}, "interband_ε2": {"0.5 eV": 59, "0.75 eV": 31, "1 eV": 38, "1.25 eV": 25, "1.5 eV": 21, "2 eV": 17, "3 eV": 15, "5 eV": 7.5}, "colour_CIELAB": {"L*": 75, "a*": 2, "b*": 2, "C*": 3}, "sunlight_absorbed_by_an_opaque_piece_percent": 46, "daylight_through_a_10_nm_film_percent": 28, "width_of_hyperbolic_range_eV": 0.0, "absorption_of_a_small_sphere_in_water_um2_per_um3": {"400 to 700 nm": 13, "700 to 1350 nm": 5.0}, "mean_interband_ε2_from_800_to_2500_nm": 32}, "ground_state": {"method": "r²SCAN", "program": "dft", "energy_above_hull_meV_per_atom": 86, "magnetic_order": "none"}, "notes_on_the_results": {"notes": ["The mean ε₁ first rises through zero at 0.78 eV, but with an ε₂ of 36 that is too damped to count as a plasmon. The lowest zero that is sharp, or has little loss, is the plasmon at 18.23 eV.", "The mean ε₂ of the transitions between bands is already over 1 at 0.3 eV, the lowest energy that is looked at, so no onset is given. A clear window, in which it stays under 1 just above the plasmon, is looked for only where the plasmon lies under 5 eV.", "At 633 nm, by axis, ε is −3.5 + 20i across c and 7.5 + 12i along c. Depending on the polarisation, it reflects 57% across c and 40% along c, a contrast of 18 points by the unrounded values.", "The absorption of a small sphere of it in water has no strong, clear peak between 0.5 and 5 eV, but rises to 63 μm² per μm³ by 5 eV. The sphere's plasmon needs ε₁ near −3.5 and a small ε₂.", "From 4.34 eV to 8 eV, the highest that is looked at, ε₁ is negative for one polarisation and positive for another, and that is the widest of several such stretches. But to count as hyperbolic it has to be larger in size than ε₂ in both, and no such range is 0.05 eV wide. Within that stretch it comes nearest at 5.44 eV, where ε is −3.0 + 6.6i across c and 2.6 + 6.8i along c."]}, "run_times": {"this_property": ["r²SCAN single point with independent-particle optics (10 atoms, 400 k-points, 200-point k-mesh for the optics, 128 bands, k·p interpolation between the k-points): 1.9 min on 4 vCPUs (Intel Xeon)."]}}